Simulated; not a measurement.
{"formula": "GdPt2", "space_group": "Fd-3m", "property": "optical response and colour of a metal", "method": {"name": "r²SCAN", "program": "dft", "known_error": "In our tests on 21 metals, its reflectance near 633 nm missed the measured one by 4 percentage points in the median, but by 19 to 28 in copper, TiN and AuAl₂, and in an earlier test by 38 in VN."}, "notes": ["The spectrum is that of independent particles, without local fields or spin–orbit coupling. The free electrons' damping isn't calculated, but taken as 0.1 eV. The transitions between bands are smeared by 0.1 eV, and their lifetimes, which would smooth peaks and dips, are left out.", "A reflectance is a flat surface's at normal incidence, and the colour is that of its mirror reflection in daylight. They and ε are means over polarisations. The film is free-standing and has that mean ε, and the sunlight is AM1.5G. The sphere is far smaller than the wavelength, and a value for a range is a mean over photon energy. The dip is the lowest clear local minimum from 390 to 750 nm, and its place is only rough.", "These are the figures of the magnetic order that is given, and can change much with that order. The plasma energy and colour can be far off if the moments are false. r²SCAN misplaces the f levels of Gd, so the transitions from or to them are unreliable.", "The lowest plasmon is taken as the first energy at which ε₁ rises through zero with an ε₂ under 2, or under 5 if that zero is sharp. The strongest peak of energy loss can lie far higher. Over 8 eV ε₁ often grazes zero, so the plasmon can be many eV wide, and another zero could have counted. Its energy hasn't been tested against measurement.", "The remaining notes are on the crystal's structure and ground state.", "A real form can lie above another if it is made at high pressure or temperature. DFT can also misrank two forms, as r²SCAN puts rutile above anatase, and hcp Co above bcc.", "r²SCAN can choose the wrong magnetic order in a metal."], "caution": "The crystal's structure or ground state is in some doubt; see the notes after the results.", "structure": {"origin_choice": 2, "cell": {"a": 7.676}, "sites": [["Gd", "8a", 0.125, 0.125, 0.125], ["Pt", "16d", 0.5, 0.5, 0.5]], "relaxed_in": "r²SCAN", "starting_structure": "a measured one from the Crystallography Open Database"}, "values": {"unscreened_plasma_energy_of_free_electrons_eV": 3.66, "lowest_plasmon_eV": 12.63, "interband_onset_eV": null, "reflectance_percent": {"450 nm": 62, "550 nm": 58, "633 nm": 60, "650 nm": 60}, "permittivity_at_633_nm": {"ε1": 2.7, "ε2": 33}, "dip_in_reflectance": {"wavelength_nm": 520, "reflectance_percent": 57}, "interband_ε2": {"0.5 eV": 46, "0.75 eV": 62, "1 eV": 34, "1.25 eV": 26, "1.5 eV": 24, "2 eV": 32, "3 eV": 15, "5 eV": 6.5}, "colour_CIELAB": {"L*": 81, "a*": 3, "b*": -2, "C*": 4}, "sunlight_absorbed_by_an_opaque_piece_percent": 40, "daylight_through_a_10_nm_film_percent": 16, "absorption_of_a_small_sphere_in_water_um2_per_um3": {"400 to 700 nm": 11, "700 to 1350 nm": 4.5}, "mean_interband_ε2_from_800_to_2500_nm": 39}, "ground_state": {"method": "r²SCAN", "program": "dft", "energy_above_hull_meV_per_atom": 17, "magnetic_order": "ferromagnetic", "kind_of_order_is_decided_in_this_method": false}, "notes_on_the_results": {"notes": ["The mean ε₁ first rises through zero at 0.48 eV, but with an ε₂ of 56 that is too damped to count as a plasmon. The lowest zero that is sharp, or has little loss, is the plasmon at 12.63 eV.", "Up to 8 eV, the mean ε₂ of the transitions between bands has local peaks of 64 at 0.7 eV and 33 at 1.9 eV. It is already over 1 at 0.3 eV, the lowest energy that is looked at, so no onset is given. A clear window, in which it stays under 1 just above the plasmon, is looked for only where the plasmon lies under 5 eV.", "The absorption of a small sphere of it in water has no strong, clear peak between 0.5 and 5 eV, but rises to 77 μm² per μm³ by 5 eV. The sphere's plasmon needs ε₁ near −3.5 and a small ε₂.", "The remaining notes are on the crystal's structure and ground state.", "The crystal lies 17 meV per atom above another structure of this formula, one from our own calculations in space group Cmcm.", "The magnetic order is undecided, since the lowest states are too close to rank with confidence."]}, "run_times": {"this_property": ["r²SCAN single point with independent-particle optics (6 atoms, 1,024 k-points, 78 empty bands, spin-polarised): 9.4 min on 4 vCPUs (AMD EPYC)."]}}